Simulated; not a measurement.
{"subject": "A step of wet etching: the Ge–Si bond of Ge(SiH₃)(OH)₂–SiH₃, attacked in water by OH⁻, with 6 further water molecules", "context": "The cluster is a free molecule that stands for one site of SiGe, with no lattice to hold it. The etchant is met in TMAH, KOH and ammonia baths. Clusters and etchants are crossed systematically, so this needn't be a workable etch, and one step's rate isn't a film's etch rate.", "cluster_smiles": "[OH][Ge:1]([OH])([SiH3])[SiH3:2]", "etchant_smiles": "[OH-:3]", "numbered_atoms": "1 is the centre, 2 leaves it, and 3 or an atom like it attacks. Protons on N, O, S and halogens are free to move, so the names are of the starting forms.", "total_charge": -1, "method": {"search": "A learned potential (OrbMol-v2), with a correction for the solvent that we fitted to DFT, searched at random for the complexes, intermediates and saddles, with protons passing directly or by way of the other molecules. It kept only paths on which the named etchant breaks the named bond, though a water may bind the centre too, and which leave the cluster's other bonds whole. So an attack by another of the molecules, on another bond or on a capping group may be faster. Most of that search ran on a quicker network that we taught to copy the potential, which then refined the lowest. All structures are closed shells, so no path by way of radicals, or of the solid's own electrons and holes, was searched.", "structures_and_vibrations": "B3LYP-D4 in PySCF, in a C-PCM continuum of water with SMD's radii (but at least 2 Å for metals), then converged the lowest candidates, followed each saddle downhill to both its ends by relaxations in short steps, and gave the vibrations, by differences of its forces. Its basis is def2-SVP on H to F, and def2-TZVP on heavier atoms without the main groups' f functions, with diffuse functions on N, chalcogens and halogens. Every structure, vibration and energy here is from DFT or beyond. ", "energies": "Final energies are single points by PySCF, in the def2-TZVPD basis with density fitting, in SMD's continuum of water at 25 °C, with SMD18's radii for Br and I and at least 2 Å for each metal. Elements past Kr have def2's scalar-relativistic core potentials, and there is no other relativity, no spin–orbit coupling and no counterpoise correction. The second continuum is C-PCM, with 1.2 times the van der Waals radii (1.32 Å for H, and at least 2.4 Å for metals) and no surface tensions. The values in a vacuum are on the same structures. There most ions with two or more negative charges don't bind their last electrons, which only the basis holds in. CCSD(T) is a composite estimate of its basis limit in a vacuum, with ωB97M-V's solvation energy added: Hartree–Fock in quadruple zeta, MP2's correlation extrapolated from triple and quadruple zeta (both by PySCF), and Psi4's DLPNO-CCSD(T) less its local MP2 in triple zeta, with its normal cut-offs, but for a tight one on pairs and looser ones on triples. The bases are jun-cc-pV(n+d)Z for H, B to F and Al to Cl, cc-pwCVnZ for the d block, and aug-cc-pwCVnZ less its highest diffuse shell for the heavier p block, with core potentials from Cu on. The d block's outer cores and the heavier p block's d shells are correlated, and other cores are frozen. On 14 small reactions of ours, the local approximation was 0.014 eV (0.6% of their mean size) from canonical CCSD(T) on average, and at most 0.04 eV (3%), and bound every complex a little too weakly.", "charges_and_bond_orders": "Charges, Wiberg's bond orders (both in intrinsic atomic orbitals) and frontier levels are ωB97M-V's in SMD. Atoms are numbered by their lines in that point's own structure, and angles are in degrees.", "free_energies": "A free energy adds to each method's energy the zero-point and thermal terms of a rigid rotor and harmonic oscillator, with Grimme's free-rotor entropy for soft modes, at 1 mol/L. Each state is the lowest arrangement that was found for it, with no symmetry number or entropy of conformers, so values are for one bond. Changes of conformer and of hydrogen bonds, the moves of protons away from an intermediate's centre or within the reactants' and products' complexes, and a metal's uptake of water are all taken to be fast.", "barriers_and_rates": "The barrier is the largest rise in free energy along the path, from the separate reactants, their complex, or any intermediate that is reached before that rise's top. B3LYP-D4, with estimated thermal terms, judges which minima off the path are so reached. But where such a minimum seemed deep enough to raise the barrier, and its way in lay within about 30 kJ/mol of that top, ωB97M-V at 25 °C settles it for all methods. Every method's barrier is along the path that is lowest by ωB97M-V, which needn't be its own lowest. Rates are Eyring's, with no tunnelling or recrossing. The continuum is that of pure water at 25 °C at every temperature, which is a rough stand-in for a hot or concentrated bath, and its own entropy is counted in the energy. Bringing molecules together costs a gas's entropy here, so a barrier from the separate reactants probably grows too fast with temperature, by roughly 15 kJ/mol in 100 K, and these rates give no reliable activation energy."}, "known_errors": "These calculations missed their check against measurements, in every method. On 31 measured rates of molecules in water, ωB97M-V's barriers are 13 kJ/mol (17%) off on average, which is over a hundredfold in rate. It orders 49 of 53 clearly different pairs of molecules' rates rightly, but its differences are about as far off as the measured ones are large. Against 19 etch rates of Si, Ge and their compounds, each taken as one site's barrier, it's 27 kJ/mol (30%) off, and orders only 16 of 21 clear pairs rightly, so it doesn't predict selectivities. Its 22 activation energies are 30 kJ/mol (51%) too low on average. No molecule tested an oxidation, fluoride's attack on Si, or any bond of Si or Ge but Si–O, and nothing tested HfO₂, ZrO₂, a low-k film or any III–V compound but AlN. For bonds of Ge, ωB97M-V rightly makes SiGe slower than Si in TMAH, but with a barrier 40 kJ/mol (46%) too high. That of Ge in H₂O₂ is 57 (83%) too high, which wrongly makes it slower than Si there, though it really etches far faster. Water's own path also runs in such a bath, so a barrier above water's doesn't mean that this etchant slows the step. In our own tests, three new searches in place of the one, with an earlier and less thorough way of following them up, moved 102 barriers by 4 kJ/mol (6%) on average, 13 of them by over 10, and by at most 26. Converging and vibrating the structures again in a triple-zeta basis on every atom moved 21 smaller cases' barriers by 1.2 kJ/mol (1.4%) on average, and by at most 4. The forces leave out the grid's response. Adding it, on a finer grid, moved 34 structures' free energies by 0.3 kJ/mol on average (0.4% of a typical barrier), and by at most 3.", "separate_reactants": {"about": "The zero of every level is the cluster alone at 1 mol/L, and the etchant together with its waters at 1 mol/L, each in the continuum. The etchant's waters are arranged as in a further search, for forms with fewer hydrogen bonds, whose softer vibrations lower the free energy. ", "cluster": {"centre": "Ge2", "centre's_charge": 0.85, "centre's_neighbours": [{"atoms": "Ge2–Si5", "group": "SiH₃, which leaves", "length_ang": 2.409, "bond_order": 0.93, "charge": 0.41}, {"atoms": "Ge2–O1", "group": "OH", "length_ang": 1.83, "bond_order": 0.74, "charge": -0.89, "hydrogen_bonds_accepted": 0, "angle_from_the_leaving_atom": 109}, {"atoms": "Ge2–O3", "group": "OH", "length_ang": 1.83, "bond_order": 0.74, "charge": -0.89, "hydrogen_bonds_accepted": 0, "angle_from_the_leaving_atom": 110}, {"atoms": "Ge2–Si4", "group": "SiH₃", "length_ang": 2.398, "bond_order": 0.96, "charge": 0.44, "angle_from_the_leaving_atom": 123}], "highest_filled_eV": -9.511, "lowest_empty_eV": 0.824}, "etchant_with_its_waters": {"molecules": "OH⁻ + 6 H₂O", "highest_filled_eV": -10.06}}, "mechanism": "associative: the centre takes a new group, and the bond breaks afterwards", "lowest_path_found": [{"point": "the reactants' complex", "molecules": "GeSi₂H₇O₂⁻ + 7 H₂O", "free_energy_at_25_C_kJ_per_mol": {"ωB97M-V": 9.4, "PBE0-D3(BJ)": 1.4, "r²SCAN-D4": -2.4, "LC-ωPBE-D3(BJ)": 13.3, "ωB97M-V in C-PCM": 1.3}, "energy_without_thermal_terms_by_ωB97M-V_kJ_per_mol": -73.2, "centre": "Ge2", "centre's_charge": 0.84, "centre's_neighbours": [{"atoms": "Ge2–Si5", "group": "SiH₃, which leaves", "length_ang": 2.405, "bond_order": 0.94, "charge": 0.39}, {"atoms": "Ge2–O1", "group": "O", "length_ang": 1.77, "bond_order": 0.89, "charge": -0.96, "hydrogen_bonds_accepted": 3, "angle_from_the_leaving_atom": 111}, {"atoms": "Ge2–O3", "group": "OH", "length_ang": 1.851, "bond_order": 0.7, "charge": -0.87, "hydrogen_bonds_accepted": 1, "angle_from_the_leaving_atom": 102}, {"atoms": "Ge2–Si4", "group": "SiH₃", "length_ang": 2.411, "bond_order": 0.92, "charge": 0.37, "angle_from_the_leaving_atom": 119}]}, {"point": "saddle 1", "what": "Between the two ends of its descents, Ge2–O6 forms, H25 moves from O6 to O8 and H33 moves from O8 to O12.", "unstable_mode_per_cm": "800i", "that_mode_mostly_changes": ["O8–H25", "O6–H25"], "free_energy_at_25_C_kJ_per_mol": {"ωB97M-V": 33.5, "PBE0-D3(BJ)": 32.5, "r²SCAN-D4": 23.8, "LC-ωPBE-D3(BJ)": 39.9, "ωB97M-V in C-PCM": 26.3}, "energy_without_thermal_terms_by_ωB97M-V_kJ_per_mol": -42.2, "centre": "Ge2", "centre's_charge": 0.85, "centre's_neighbours": [{"atoms": "Ge2–Si5", "group": "SiH₃, which leaves", "length_ang": 2.391, "bond_order": 0.95, "charge": 0.43}, {"atoms": "Ge2–O1", "group": "OH", "length_ang": 1.827, "bond_order": 0.73, "charge": -0.85, "hydrogen_bonds_accepted": 1, "angle_from_the_leaving_atom": 110}, {"atoms": "Ge2–O3", "group": "OH", "length_ang": 1.856, "bond_order": 0.69, "charge": -0.91, "hydrogen_bonds_accepted": 0, "angle_from_the_leaving_atom": 101}, {"atoms": "Ge2–Si4", "group": "SiH₃", "length_ang": 2.399, "bond_order": 0.94, "charge": 0.41, "angle_from_the_leaving_atom": 122}, {"atoms": "Ge2–O6", "group": "OH₂", "length_ang": 2.779, "bond_order": 0.09, "charge": -0.84, "hydrogen_bonds_accepted": 1, "angle_from_the_leaving_atom": 74}], "other_changing_bonds": [{"atoms": "O6–H25", "length_ang": 1.182, "bond_order": 0.46}, {"atoms": "O8–H25", "length_ang": 1.249, "bond_order": 0.41}, {"atoms": "O8–H33", "length_ang": 1.531, "bond_order": 0.21}, {"atoms": "O12–H33", "length_ang": 1.032, "bond_order": 0.65}]}, {"point": "intermediate 1", "what": "an adduct", "molecules": "GeSi₂H₉O₃⁻ + 6 H₂O", "free_energy_at_25_C_kJ_per_mol": {"ωB97M-V": 24.4, "PBE0-D3(BJ)": 26.5, "r²SCAN-D4": 19.1, "LC-ωPBE-D3(BJ)": 32.9, "ωB97M-V in C-PCM": 17.8}, "energy_without_thermal_terms_by_ωB97M-V_kJ_per_mol": -62.0, "centre": "Ge2", "centre's_charge": 0.87, "centre's_neighbours": [{"atoms": "Ge2–Si5", "group": "SiH₃, which leaves", "length_ang": 2.401, "bond_order": 0.93, "charge": 0.38}, {"atoms": "Ge2–O1", "group": "OH", "length_ang": 2.072, "bond_order": 0.41, "charge": -0.86, "hydrogen_bonds_accepted": 2, "angle_from_the_leaving_atom": 93}, {"atoms": "Ge2–O3", "group": "OH", "length_ang": 1.84, "bond_order": 0.7, "charge": -0.84, "hydrogen_bonds_accepted": 1, "angle_from_the_leaving_atom": 118}, {"atoms": "Ge2–Si4", "group": "SiH₃", "length_ang": 2.4, "bond_order": 0.93, "charge": 0.39, "angle_from_the_leaving_atom": 126}, {"atoms": "Ge2–O7", "group": "OH", "length_ang": 2.002, "bond_order": 0.47, "charge": -0.91, "hydrogen_bonds_accepted": 1, "angle_from_the_leaving_atom": 91}]}, {"point": "saddle 2", "what": "Between the two ends of its descents, Ge2–Si5 breaks.", "unstable_mode_per_cm": "49i", "that_mode_mostly_changes": ["Ge2–Si5"], "free_energy_at_25_C_kJ_per_mol": {"ωB97M-V": 75.3, "PBE0-D3(BJ)": 77.0, "r²SCAN-D4": 75.6, "LC-ωPBE-D3(BJ)": 95.1, "ωB97M-V in C-PCM": 64.2}, "energy_without_thermal_terms_by_ωB97M-V_kJ_per_mol": -7.2, "centre": "Ge2", "centre's_charge": 1.29, "centre's_neighbours": [{"atoms": "Ge2–Si5", "group": "SiH₃, which leaves", "length_ang": 3.624, "bond_order": 0.07, "charge": -0.3}, {"atoms": "Ge2–O1", "group": "OH", "length_ang": 1.831, "bond_order": 0.68, "charge": -0.82, "hydrogen_bonds_accepted": 2, "angle_from_the_leaving_atom": 81}, {"atoms": "Ge2–O3", "group": "OH", "length_ang": 1.793, "bond_order": 0.77, "charge": -0.85, "hydrogen_bonds_accepted": 1, "angle_from_the_leaving_atom": 165}, {"atoms": "Ge2–Si4", "group": "SiH₃", "length_ang": 2.393, "bond_order": 0.91, "charge": 0.42, "angle_from_the_leaving_atom": 75}, {"atoms": "Ge2–O7", "group": "OH", "length_ang": 1.807, "bond_order": 0.74, "charge": -0.85, "hydrogen_bonds_accepted": 1, "angle_from_the_leaving_atom": 67}]}, {"point": "intermediate 2", "what": "an intermediate with the bond broken and a new group on the centre", "molecules": "GeSiH₆O₃ + SiH₃⁻ + 6 H₂O", "free_energy_at_25_C_kJ_per_mol": {"ωB97M-V": 66.3, "PBE0-D3(BJ)": 67.3, "r²SCAN-D4": 64.2, "LC-ωPBE-D3(BJ)": 85.2, "ωB97M-V in C-PCM": 55.0}, "energy_without_thermal_terms_by_ωB97M-V_kJ_per_mol": -8.2, "centre": "Ge2", "centre's_charge": 1.3, "centre's_neighbours": [{"atoms": "Ge2–Si5", "group": "SiH₃, which leaves", "length_ang": 4.091, "bond_order": 0, "charge": -0.28}, {"atoms": "Ge2–O1", "group": "OH", "length_ang": 1.793, "bond_order": 0.79, "charge": -0.9, "hydrogen_bonds_accepted": 0, "angle_from_the_leaving_atom": 99}, {"atoms": "Ge2–O3", "group": "OH", "length_ang": 1.802, "bond_order": 0.75, "charge": -0.86, "hydrogen_bonds_accepted": 1, "angle_from_the_leaving_atom": 151}, {"atoms": "Ge2–Si4", "group": "SiH₃", "length_ang": 2.39, "bond_order": 0.92, "charge": 0.41, "angle_from_the_leaving_atom": 71}, {"atoms": "Ge2–O6", "group": "OH", "length_ang": 1.814, "bond_order": 0.71, "charge": -0.83, "hydrogen_bonds_accepted": 2, "angle_from_the_leaving_atom": 51}]}, {"point": "saddle 3", "what": "Between the two ends of its descents, H21 moves from O6 to Si5.", "unstable_mode_per_cm": "1115i", "that_mode_mostly_changes": ["O6–H21", "Si5–H21"], "free_energy_at_25_C_kJ_per_mol": {"ωB97M-V": 76.6, "PBE0-D3(BJ)": 71.9, "r²SCAN-D4": 61.9, "LC-ωPBE-D3(BJ)": 89.9, "ωB97M-V in C-PCM": 65.5}, "energy_without_thermal_terms_by_ωB97M-V_kJ_per_mol": 6.7, "centre": "Ge2", "centre's_charge": 1.29, "centre's_neighbours": [{"atoms": "Ge2–Si5", "group": "SiH₃, which leaves", "length_ang": 4.074, "bond_order": 0, "charge": -0.04}, {"atoms": "Ge2–O1", "group": "OH", "length_ang": 1.808, "bond_order": 0.75, "charge": -0.86, "hydrogen_bonds_accepted": 1, "angle_from_the_leaving_atom": 139}, {"atoms": "Ge2–O3", "group": "OH", "length_ang": 1.826, "bond_order": 0.7, "charge": -0.85, "hydrogen_bonds_accepted": 1, "angle_from_the_leaving_atom": 111}, {"atoms": "Ge2–Si4", "group": "SiH₃", "length_ang": 2.392, "bond_order": 0.92, "charge": 0.4, "angle_from_the_leaving_atom": 72}, {"atoms": "Ge2–O6", "group": "OH", "length_ang": 1.773, "bond_order": 0.83, "charge": -0.89, "hydrogen_bonds_accepted": 2, "angle_from_the_leaving_atom": 45}], "other_changing_bonds": [{"atoms": "Si5–H21", "length_ang": 1.87, "bond_order": 0.52}, {"atoms": "O6–H21", "length_ang": 1.212, "bond_order": 0.41}]}, {"point": "the products' complex", "molecules": "GeSiH₅O₃⁻ + SiH₄ + 6 H₂O", "free_energy_at_25_C_kJ_per_mol": {"ωB97M-V": -23.7, "PBE0-D3(BJ)": -10.8, "r²SCAN-D4": -26.1, "LC-ωPBE-D3(BJ)": -13.2, "ωB97M-V in C-PCM": -31.0}, "energy_without_thermal_terms_by_ωB97M-V_kJ_per_mol": -92.5, "centre": "Ge2", "centre's_charge": 1.28, "centre's_neighbours": [{"atoms": "Ge2–Si5", "group": "SiH₄, which leaves", "length_ang": 4.357, "bond_order": 0, "charge": 0.57}, {"atoms": "Ge2–O1", "group": "OH", "length_ang": 1.841, "bond_order": 0.67, "charge": -0.86, "hydrogen_bonds_accepted": 1}, {"atoms": "Ge2–O3", "group": "OH", "length_ang": 1.81, "bond_order": 0.75, "charge": -0.9, "hydrogen_bonds_accepted": 0}, {"atoms": "Ge2–Si4", "group": "SiH₃", "length_ang": 2.397, "bond_order": 0.91, "charge": 0.39}, {"atoms": "Ge2–O6", "group": "O", "length_ang": 1.745, "bond_order": 0.94, "charge": -0.96, "hydrogen_bonds_accepted": 3}]}], "barrier": {"at_25_C_kJ_per_mol": {"ωB97M-V": 76.6, "PBE0-D3(BJ)": 77.0, "r²SCAN-D4": 78.0, "LC-ωPBE-D3(BJ)": 95.1, "ωB97M-V in C-PCM": 65.5}, "range_over_the_methods_kJ_per_mol": 29.6, "that_range_as_percent_of_ωB97M-V's_barrier": 39, "by_ωB97M-V_it_runs": "from the separate reactants to saddle 3", "its_parts_by_ωB97M-V_kJ_per_mol": {"energy_in_a_vacuum": -66.7, "the_continuum": 73.5, "zero_point_energy": 4.7, "thermal_enthalpy": -6.3, "minus_T_times_entropy": 71.5}, "the_same_rise_by_the_structures'_B3LYP-D4_kJ_per_mol": 79.2}, "rates": [{"celsius": 25, "barrier_by_ωB97M-V_kJ_per_mol": 76.6, "log10_of_the_rate_per_second_with_1_mol_per_L_of_etchant": {"ωB97M-V": -0.6, "PBE0-D3(BJ)": -0.7, "r²SCAN-D4": -0.9, "LC-ωPBE-D3(BJ)": -3.9, "ωB97M-V in C-PCM": 1.3}, "log10_of_the_dilute_rate_constant_from_the_separate_reactants_by_ωB97M-V_L_per_mol_s": -0.6}, {"celsius": 80, "barrier_by_ωB97M-V_kJ_per_mol": 89.3, "log10_of_the_rate_per_second_with_1_mol_per_L_of_etchant": {"ωB97M-V": -0.3, "PBE0-D3(BJ)": -0.4, "r²SCAN-D4": -0.2, "LC-ωPBE-D3(BJ)": -3.1, "ωB97M-V in C-PCM": 1.3}}], "net_reaction": {"about": "That bond's reaction with the neutral reagent, between separate molecules in the continuum with no explicit water, each at 1 mol/L but for water, which is pure. Against eight measured equilibria, ωB97M-V's net reactions are 28 kJ/mol (109%) too favourable for the four in which HF replaces a borate's OH, and 6 (47%) off on average for the rest.", "smiles": "O + [OH][Ge]([OH])([SiH3])[SiH3] >> [OH][Ge]([OH])([OH])[SiH3] + [SiH4]", "free_energy_at_25_C_kJ_per_mol": {"ωB97M-V": -41.9, "PBE0-D3(BJ)": -27.2, "r²SCAN-D4": -40.2, "LC-ωPBE-D3(BJ)": -33.3, "CCSD(T)": -37.3, "ωB97M-V in C-PCM": -43.0}, "energy_without_thermal_terms_by_ωB97M-V_kJ_per_mol": -25.1}, "starts_in_the_search": 8852, "series": ["Ge–SiH₃, with OH or SiH₃ on the centre, in which what changes is the number of SiH₃ groups on the centre", "Ge(SiH₃)–SiH₃, with H or OH on the centre, in which what changes is the number of OH groups on the centre", "Ge(SiH₃)–SiH₃, with OH or F on the centre, in which what changes is the number of F groups on the centre", "M(OH)₂ with two M′H₃ groups, one of which leaves, in which what changes is the elements M and M′", "Ge(SiH₃)(OH)₂–SiH₃ with each etchant"], "structures_ang": {"the separate cluster": ["O -0.869 -1.745 0.795", "Ge -0.064 -0.153 0.389", "O 0.074 0.758 1.970", "Si 2.197 -0.765 -0.128", "Si -1.464 1.079 -1.136", "H -1.830 -1.659 0.901", "H -0.764 1.171 2.234", "H 2.761 -1.532 1.010", "H 2.994 0.466 -0.354", "H 2.204 -1.599 -1.355", "H -0.835 2.392 -1.423", "H -1.609 0.303 -2.392", "H -2.795 1.282 -0.510"], "the reactants' complex": ["O 0.901 0.822 0.443", "Ge 1.121 -0.899 0.792", "O -0.457 -1.780 0.395", "Si 2.800 -1.788 -0.692", "Si 1.324 -1.275 3.158", "O 0.089 1.257 -1.955", "O -3.563 -0.099 -1.053", "O -1.271 1.995 1.392", "O -2.339 2.431 -1.240", "O -1.200 -1.098 -2.210", "O 3.153 2.212 0.379", "O -2.579 -0.454 1.546", "H 0.823 1.563 -2.507", "H -0.698 -1.655 -0.551", "H 4.088 -1.073 -0.488", "H 2.367 -1.592 -2.101", "H 3.021 -3.240 -0.458", "H 2.555 -0.617 3.668", "H 1.399 -2.728 3.466", "H 0.146 -0.696 3.856", "H 0.472 1.096 -1.014", "H -2.835 -0.531 -1.550", "H -3.320 -0.251 -0.109", "H -1.697 2.280 0.556", "H -0.419 1.556 1.079", "H -2.866 1.600 -1.210", "H -1.470 2.135 -1.594", "H -1.001 -1.607 -3.010", "H -0.670 -0.260 -2.270", "H 2.307 1.667 0.412", "H 3.828 1.592 0.068", "H -2.174 0.445 1.598", "H -1.835 -1.008 1.204"], "saddle 1": ["O 0.189 -1.309 1.009", "Ge 1.601 -0.286 1.555", "O 2.385 -1.436 2.783", "Si 0.905 1.677 2.743", "Si 3.285 -0.217 -0.141", "O 0.648 1.455 -0.390", "O -2.890 -1.669 -1.183", "O -1.720 1.956 -0.176", "O -0.151 -2.304 -1.451", "O 0.295 0.172 -2.725", "O -2.467 0.582 -2.863", "O -2.282 -0.196 1.088", "H -0.697 -0.877 1.129", "H 1.840 -1.543 3.579", "H -0.540 1.944 2.556", "H 1.170 1.501 4.197", "H 1.698 2.836 2.263", "H 2.782 -0.815 -1.400", "H 4.479 -0.987 0.303", "H 3.700 1.187 -0.381", "H 1.145 2.283 -0.450", "H -2.799 -1.202 -0.321", "H -1.989 -2.027 -1.343", "H -2.081 1.754 -1.056", "H -0.495 1.738 -0.284", "H 0.279 -3.167 -1.546", "H 0.064 -1.990 -0.529", "H 0.227 -0.756 -2.415", "H 0.493 0.680 -1.888", "H -2.732 -0.188 -2.312", "H -1.484 0.499 -2.893", "H -2.755 -0.009 1.912", "H -2.106 0.711 0.628"], "intermediate 1": ["O 1.406 1.240 -0.258", "Ge 0.746 -0.674 -0.700", "O -0.923 0.076 -0.899", "Si 2.131 -0.644 -2.660", "Si 1.363 -1.515 1.464", "O -1.946 -3.411 0.539", "O -0.184 -2.388 -1.155", "O -2.707 -0.768 0.965", "O -1.479 2.977 -0.609", "O -1.597 0.539 3.068", "O 0.936 3.134 -2.043", "O -0.016 2.415 1.706", "H 2.344 1.210 -0.016", "H -0.928 1.047 -0.797", "H 2.254 -1.979 -3.307", "H 1.533 0.296 -3.648", "H 3.497 -0.157 -2.332", "H 2.238 -0.583 2.224", "H 2.094 -2.801 1.293", "H 0.150 -1.788 2.276", "H -1.449 -3.790 1.278", "H -1.246 -3.058 -0.093", "H 0.473 -3.071 -1.356", "H -2.535 -1.738 0.952", "H -2.093 -0.431 0.262", "H -1.066 2.895 0.281", "H -0.715 3.167 -1.198", "H -2.040 0.024 2.342", "H -2.314 1.016 3.511", "H 0.878 2.713 -2.913", "H 1.178 2.392 -1.408", "H -0.535 1.728 2.181", "H 0.551 1.927 1.048"], "saddle 2": ["O 1.077 0.491 0.054", "Ge 0.198 -0.701 -1.023", "O -1.374 0.110 -1.318", "Si 1.444 -1.307 -2.974", "Si 2.865 -2.846 0.167", "O -1.686 -1.362 2.297", "O -0.387 -2.064 0.010", "O -3.081 0.578 0.798", "O 0.202 3.139 -0.127", "O 0.205 0.657 2.730", "O -1.052 2.553 -2.463", "O -1.599 2.650 1.943", "H 2.027 0.290 0.113", "H -1.283 0.967 -1.813", "H 1.120 -2.715 -3.295", "H 1.034 -0.417 -4.090", "H 2.885 -1.133 -2.686", "H 3.822 -3.551 -0.788", "H 3.347 -3.510 1.454", "H 3.664 -1.550 0.316", "H -1.945 -2.136 2.817", "H -1.223 -1.712 1.493", "H 0.443 -2.594 0.174", "H -2.774 -0.112 1.424", "H -2.509 0.424 0.008", "H -0.481 3.085 0.584", "H 0.627 2.253 -0.087", "H 0.567 0.597 1.818", "H -0.443 -0.080 2.759", "H -1.889 3.036 -2.545", "H -0.630 2.897 -1.632", "H -0.946 2.043 2.362", "H -2.225 2.017 1.518"], "intermediate 2": ["O 1.373 1.425 -1.555", "Ge 0.733 1.128 0.094", "O 1.775 -0.188 0.750", "Si 0.754 3.163 1.347", "Si -2.910 2.955 -0.260", "O -0.912 0.376 -0.041", "O 0.739 -3.543 -0.174", "O 2.840 -1.924 -1.128", "O -0.946 -1.872 -1.655", "O 1.119 -0.867 -3.080", "O 0.519 -2.127 2.232", "O -1.930 -1.012 2.078", "H 1.291 0.634 -2.144", "H 1.311 -0.827 1.348", "H 2.151 3.451 1.756", "H 0.231 4.254 0.494", "H -0.099 2.968 2.541", "H -3.058 3.856 0.964", "H -4.399 2.806 -0.567", "H -2.616 4.059 -1.271", "H -1.598 1.129 -0.156", "H 0.649 -3.158 0.725", "H 1.539 -3.096 -0.536", "H 2.394 -1.619 -1.945", "H 2.551 -1.262 -0.456", "H -0.427 -2.516 -1.115", "H -1.018 -1.075 -1.079", "H 0.989 -0.857 -4.040", "H 0.299 -1.271 -2.685", "H 0.817 -2.373 3.120", "H -0.406 -1.780 2.330", "H -2.152 -0.383 2.781", "H -1.602 -0.453 1.328"], "saddle 3": ["O -0.722 -1.908 0.066", "Ge 0.387 -0.884 1.061", "O -0.506 -0.533 2.615", "Si 2.437 -2.076 1.369", "Si 3.442 1.751 0.494", "O 0.545 0.717 0.317", "O -2.888 0.806 2.014", "O -1.526 2.488 0.272", "O 0.167 -2.240 -2.498", "O 0.184 0.564 -2.406", "O -2.415 1.225 -2.120", "O -3.144 -0.745 -0.297", "H -1.616 -1.488 -0.076", "H -0.613 -1.326 3.165", "H 2.139 -3.408 1.949", "H 3.085 -2.228 0.044", "H 3.303 -1.298 2.285", "H 3.970 2.128 1.862", "H 3.800 2.993 -0.295", "H 4.530 0.805 0.031", "H 1.679 1.137 0.395", "H -2.101 0.311 2.336", "H -2.486 1.517 1.459", "H -0.741 1.882 0.319", "H -1.947 2.240 -0.576", "H 1.053 -2.631 -2.470", "H -0.129 -2.210 -1.553", "H 0.232 -0.406 -2.567", "H 0.358 0.643 -1.433", "H -2.849 1.485 -2.946", "H -1.479 0.981 -2.357", "H -3.175 -0.221 0.539", "H -2.976 -0.073 -0.996"], "the products' complex": ["O 0.137 -1.478 -0.836", "Ge 0.780 0.246 -0.780", "O 1.652 0.405 0.799", "Si 2.406 0.629 -2.498", "Si 3.214 -2.530 1.534", "O -0.664 1.223 -0.813", "O -1.781 1.774 1.471", "O -0.552 3.214 -2.554", "O -2.831 0.081 -1.785", "O -1.460 -2.043 1.366", "O -3.584 -0.279 0.862", "O -0.195 -0.041 2.833", "H 3.895 -3.805 1.880", "H 1.051 0.230 1.564", "H 3.504 -0.361 -2.369", "H 1.756 0.484 -3.823", "H 2.951 2.001 -2.355", "H 4.101 -1.400 1.897", "H 2.943 -2.516 0.076", "H 1.941 -2.446 2.287", "H -1.319 1.623 0.578", "H -3.094 0.501 1.204", "H -1.906 2.730 1.560", "H -0.577 2.472 -1.876", "H 0.086 3.849 -2.200", "H -1.983 0.525 -1.463", "H -3.322 0.777 -2.245", "H -0.619 -0.832 2.422", "H -0.901 -1.899 0.567", "H -3.454 -0.201 -0.113", "H -2.266 -1.500 1.197", "H -0.760 0.700 2.515", "H 0.851 -2.132 -0.901"]}, "run_times": ["search by a learned potential (OrbMol-v2) plus a model of solvation (33 atoms): 840 s on 32 vCPUs (AMD EPYC).", "convergence of saddles, with the descents to their ends, by B3LYP-D4 in C-PCM water, in PySCF, 3 runs (33 atoms): 865 to 3,702 s each on 16 vCPUs (AMD EPYC).", "relaxation of the lowest candidates by B3LYP-D4 in C-PCM water, in PySCF, 5 runs (33 atoms): 58 to 704 s each on 16 vCPUs (AMD EPYC, Intel Xeon).", "vibrations by B3LYP-D4 in C-PCM water, in PySCF, 7 runs (33 atoms): 1,003 to 1,264 s each on 32 vCPUs (AMD EPYC, Intel Xeon).", "search by a learned potential (OrbMol-v2) plus a model of solvation, 3 runs (11 to 20 atoms): 35 to 803 s each on 16 vCPUs (AMD EPYC).", "relaxation of the lowest candidates by B3LYP-D4 in C-PCM water, in PySCF, 5 runs (3 to 20 atoms): 15 to 267 s each on 4 vCPUs (AMD EPYC).", "vibrations by B3LYP-D4 in C-PCM water, in PySCF, 2 runs (13 to 20 atoms): 110 to 323 s each on 16 vCPUs (AMD EPYC, Intel Xeon).", "search by a learned potential (OrbMol-v2) plus a model of solvation, 2 runs (3 to 5 atoms): 10 to 16 s each on 4 vCPUs (AMD EPYC).", "vibrations by B3LYP-D4 in C-PCM water, in PySCF, 3 runs (3 to 11 atoms): 7 to 236 s each on 4 vCPUs (AMD EPYC).", "def2-TZVPD single points in PySCF, in four functionals in SMD water, and in ωB97M-V also in C-PCM and a vacuum, 7 runs (33 atoms): 723 to 1,109 s each on 8 vCPUs (AMD EPYC, Intel Xeon).", "def2-TZVPD single points in PySCF, in four functionals in SMD water, and in ωB97M-V also in C-PCM and a vacuum, 5 runs (3 to 20 atoms): 18 to 290 s each on 4 vCPUs (AMD EPYC)."]}